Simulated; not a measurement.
{"material": "amorphous Sb₃₃Te₅₂Se₁₅", "family": "selector and phase-change alloys", "design": {"base": "Te", "second": "Sb", "second_percent": 33, "third": "Se", "third_percent": 15, "fourth": null, "fourth_percent": 0}, "nominal_atomic_percent": {"Sb": 33.0, "Se": 15.0, "Te": 52.0}, "method": "One cell of this glass, which learned potentials quenched from the melt and DFT then relaxed. One cell's values scatter about the glass's. The melts were cooled under a load, which was chosen to bring six trial glasses near their measured densities. So fast a quench leaves more disorder than a real glass has, and the composition may really crystallise or unmix. VASP then calculated the cells in r²SCAN+rVV10 at one k-point, without spin. A cell counts as relaxed if no force is over 0.15 eV/Å. A learned potential proposes how the ions follow a strain or a field, and directions in which it slides are pinned. That can leave one cell's modulus a fifth too high. The moduli are Voigt's averages, an upper bound. Neighbours are counted within 0.4 Å of the sum of their covalent radii but not across four-membered rings, and their means are over the atoms. The mean bond length averages each kind of bond's median. The formation energy is from the elements' crystals and molecules, whose runs had their own cutoff and k-meshes, with no correction. The electrons' responses are plain r²SCAN's. The spectrum is of independent electrons on a finer mesh, with the empty bands raised by HSE06's shift. Tauc's line is fitted where α is 100,000 to 400,000 per cm. The index is at 1550 nm, from that spectrum alone. The index leaves out the defects' absorption, below the Tauc gap or under 0.25 eV in r²SCAN. A nearly gapless cell's index can be a fifth from the others'.", "check_against_measurements": {"summary": "Against measurements on chalcogenide films and glasses, this method's mean error, and its root-mean-square error in a change, were: density 3% low and 4% (32 cases, and 1 with no value); Young's modulus 14% low and 20% (32 cases); index 7% high and 11% (18 cases); dielectric constant κ 4% high and 24% (8 cases, and 2 with no value); Tauc gap 22% low and 29% (27 cases). Over amorphous materials of all sorts, they were 1% high and 2% for 50 bond lengths, and 1% high and 13% for 53 coordination numbers. Between like materials the Tauc gap did no better than predicting no change. There were too few cases to judge dielectric constant κ. No formation energy or thermal conductivity was compared.", "properties": {"density": {"bar": "met", "least_change_taken_as_resolved": "10%"}, "Young's modulus": {"bar": "missed, with an error in a change of 20%, against a bar of 13% and 44% for predicting no change", "least_change_taken_as_resolved": "22%"}, "refractive index": {"bar": "missed, with an error in a change of 11%, against a bar of 3.5% and 22% for predicting no change", "least_change_taken_as_resolved": "13%"}, "mean bond length": {"bar": "missed, with an error in a change of 2.7% among films, against a bar of 2% and 22% for predicting no change", "least_change_taken_as_resolved": "4%"}, "mean coordination number": {"bar": "missed, with an error in a change of 13% (15% among films), against a bar of 10% and 69% for predicting no change", "least_change_taken_as_resolved": "17%"}}, "failed": {"Tauc gap, between like materials": "an error in a change of 29%, against a bar of 9% and 24% for predicting no change"}}, "atoms_in_the_cell": {"Sb": 34, "Se": 15, "Te": 53}, "density_g_per_cm3": 5.676, "youngs_modulus_gpa": 17.195, "mean_coordination": 2.588, "mean_bond_length_angstrom": 2.834, "formation_energy_ev_per_atom": -0.025, "bulk_modulus_gpa": 16.934, "shear_modulus_gpa": 6.46, "failures": [], "structure_from_the_learned_potential": {"cubic_cell_side_angstrom": 15.034, "positions_angstrom": {"Sb": [[14.001, 13.793, 7.394], [7.265, 3.748, 10.335], [7.758, 4.201, 1.189], [0.612, 14.384, 2.452], [2.488, 7.113, 8.546], [2.946, 13.219, 7.758], [12.313, 5.016, 9.058], [6.85, 0.278, 3.298], [11.959, 3.157, 0.79], [6.344, 6.766, 7.094], [3.815, 5.969, 13.097], [10.813, 11.334, 2.211], [10.931, 4.376, 12.934], [9.312, 4.234, 6.639], [14.976, 9.914, 6.115], [10.447, 14.71, 8.577], [1.089, 1.881, 8.502], [0.434, 3.365, 2.91], [11.023, 11.442, 6.125], [1.93, 11.981, 11.152], [8.341, 0.939, 14.04], [3.994, 9.913, 5.454], [14.973, 4.852, 6.142], [8.385, 12.475, 12.452], [4.319, 9.531, 14.896], [3.365, 1.739, 5.277], [6.068, 12.966, 0.449], [0.083, 10.491, 2.237], [8.161, 9.134, 4.072], [12.004, 13.923, 0.284], [4.915, 2.27, 13.049], [0.945, 8.438, 13.036], [5.107, 6.627, 2.602], [13.407, 7.286, 2.291]], "Se": [[13.289, 11.307, 7.893], [13.75, 3.101, 7.681], [4.207, 12.526, 9.926], [1.524, 6.237, 11.777], [0.927, 13.853, 9.472], [9.414, 1.926, 5.286], [7.986, 3.608, 13.686], [3.062, 3.786, 14.279], [12.526, 10.328, 3.976], [8.667, 12.949, 0.133], [5.78, 12.809, 12.913], [5.604, 0.498, 0.747], [12.852, 14.85, 9.518], [13.746, 9.108, 0.43], [0.849, 1.185, 4.966]], "Te": [[13.968, 8.95, 10.949], [7.149, 0.99, 10.865], [10.397, 5.375, 1.732], [9.926, 6.169, 10.774], [9.339, 9.066, 1.46], [9.739, 1.335, 1.483], [10.098, 11.854, 9.049], [4.057, 0.822, 7.906], [7.454, 12.628, 9.449], [10.801, 8.413, 5.833], [2.649, 11.419, 1.073], [13.428, 11.61, 11.434], [7.562, 6.19, 4.201], [12.284, 5.358, 4.939], [1.061, 12.196, 4.899], [5.536, 9.703, 2.937], [2.688, 7.305, 0.488], [3.166, 0.641, 11.472], [2.087, 10.033, 8.099], [7.678, 0.255, 6.247], [10.809, 6.824, 14.376], [3.535, 6.938, 5.84], [5.664, 7.028, 9.92], [9.229, 7.326, 7.9], [14.507, 5.175, 0.72], [0.942, 2.437, 11.307], [11.503, 14.42, 5.972], [11.422, 11.517, 13.314], [2.278, 13.835, 13.325], [6.616, 3.737, 7.547], [10.25, 3.016, 9.059], [12.922, 14.741, 2.915], [2.582, 4.115, 7.531], [6.705, 6.707, 0.266], [13.49, 4.621, 11.567], [12.717, 2.788, 3.741], [6.74, 9.715, 9.939], [8.855, 12.145, 4.081], [14.67, 7.036, 7.889], [5.416, 12.665, 5.885], [12.948, 0.835, 13.48], [10.471, 0.748, 12.116], [4.485, 3.619, 2.121], [14.61, 12.715, 0.24], [3.461, 9.519, 12.128], [7.955, 9.574, 12.584], [10.63, 8.746, 11.782], [0.8, 1.615, 0.741], [6.467, 9.773, 6.878], [6.302, 2.917, 4.113], [0.789, 7.875, 3.722], [4.429, 3.886, 10.766], [4.225, 14.259, 3.906]]}}, "structure_relaxed_by_dft": {"cubic_cell_side_angstrom": 15.235, "positions_angstrom": {"Sb": [[14.159, 13.931, 7.392], [7.69, 3.643, 10.521], [7.831, 4.254, 1.159], [0.783, 14.712, 2.494], [2.664, 7.23, 8.575], [2.988, 13.366, 7.875], [12.449, 5.27, 9.223], [6.856, 0.257, 3.362], [12.074, 3.227, 0.846], [6.471, 6.821, 7.091], [3.965, 6.039, 13.095], [10.995, 11.504, 2.365], [11.091, 4.656, 13.0], [9.525, 4.042, 6.794], [0.037, 10.084, 6.476], [10.541, 14.931, 8.467], [1.096, 1.987, 8.346], [0.424, 3.516, 2.932], [11.203, 11.478, 6.241], [1.613, 12.313, 11.222], [8.513, 0.974, 14.214], [4.263, 10.023, 5.401], [14.982, 5.168, 6.127], [8.453, 12.623, 12.73], [4.105, 9.626, 15.146], [3.268, 1.749, 5.255], [6.128, 13.157, 0.431], [0.171, 10.705, 2.426], [8.368, 9.198, 4.183], [12.487, 14.159, 0.225], [4.99, 2.21, 13.167], [0.614, 7.945, 13.33], [5.302, 6.699, 2.62], [13.584, 7.498, 2.137]], "Se": [[13.535, 11.438, 8.081], [13.904, 3.393, 7.749], [4.034, 12.673, 10.203], [1.777, 6.301, 11.572], [0.868, 14.18, 9.401], [9.48, 1.75, 5.417], [8.024, 3.584, 13.884], [3.241, 3.878, 14.34], [12.701, 10.518, 4.155], [8.74, 13.05, 0.158], [5.845, 13.205, 13.103], [5.756, 0.487, 0.865], [12.961, 15.019, 9.449], [14.273, 9.394, 0.407], [0.708, 1.149, 4.948]], "Te": [[13.903, 8.987, 11.237], [7.324, 0.913, 11.045], [10.47, 5.461, 1.692], [9.978, 6.385, 10.933], [9.66, 9.167, 1.618], [9.911, 1.331, 1.481], [10.191, 12.151, 9.216], [3.928, 0.851, 7.92], [7.488, 12.637, 9.643], [11.006, 8.441, 5.928], [2.863, 11.37, 1.713], [13.629, 11.625, 12.033], [7.704, 6.221, 4.193], [12.356, 5.549, 4.711], [1.065, 12.421, 5.156], [5.831, 9.866, 2.96], [2.691, 7.259, 0.445], [3.198, 0.675, 11.465], [2.277, 10.068, 8.35], [7.761, 0.051, 6.417], [10.992, 7.015, 14.583], [3.677, 7.116, 5.755], [5.396, 7.15, 9.845], [9.395, 7.263, 7.895], [14.669, 5.243, 0.714], [1.195, 2.587, 11.123], [11.586, 14.461, 5.882], [11.432, 11.513, 13.734], [1.786, 14.27, 13.329], [6.879, 3.665, 7.787], [10.591, 2.989, 9.229], [13.252, 14.882, 2.926], [2.595, 4.082, 7.049], [6.856, 6.748, 0.219], [13.658, 4.924, 11.757], [12.891, 2.903, 3.707], [6.8, 9.844, 10.169], [9.003, 12.191, 4.276], [14.756, 7.202, 8.061], [5.528, 12.882, 6.172], [13.098, 1.003, 13.622], [10.628, 0.677, 12.309], [4.552, 3.74, 2.244], [15.102, 12.944, 0.206], [2.733, 9.789, 12.679], [7.96, 9.687, 12.792], [10.769, 8.958, 12.06], [0.808, 1.749, 0.785], [6.639, 9.749, 6.938], [6.206, 2.855, 4.292], [0.628, 8.094, 3.745], [4.826, 4.006, 10.975], [4.358, 14.23, 4.046]]}}, "run_times": ["melt and quench on a learned NEP in LAMMPS, and an anneal on PET-MAD-S 1.6, 6 runs (98 to 102 atoms): 712 to 937 s each on 4 vCPUs (Intel Xeon).", "r²SCAN+rVV10 relaxation in VASP, 6 runs (98 to 102 atoms): 1,404 to 3,215 s each on 16 vCPUs (AMD EPYC, Intel Xeon).", "r²SCAN response to a field in VASP, 2 runs (98 to 102 atoms): 4,661 to 6,772 s each on 16 vCPUs (AMD EPYC, Intel Xeon).", "r²SCAN+rVV10 force constants in VASP, 2 runs (98 to 102 atoms): 1,025 to 1,350 s each on 16 vCPUs (AMD EPYC).", "r²SCAN+rVV10 elastic constants in VASP, 6 runs (98 to 102 atoms): 963 to 2,635 s each on 16 vCPUs (AMD EPYC, Intel Xeon).", "HSE06 levels in VASP, 4 runs (98 to 102 atoms): 126 to 289 s each on 16 vCPUs (AMD EPYC, Intel Xeon).", "r²SCAN optical spectrum in VASP, 4 runs (98 to 102 atoms): 425 to 812 s each on 16 vCPUs (AMD EPYC, Intel Xeon).", "r²SCAN response to a field in VASP, with no result, 2 runs: 86 to 15,979 s each on 16 vCPUs (AMD EPYC, Intel Xeon)."]}